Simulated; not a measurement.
{"formula": "Cs2SO4", "space_group": "Pnma", "property": "relaxed structure and ground state", "method": {"name": "BLYP", "program": "dft", "in_general": "The crystal is relaxed with density functional theory in a plane-wave PAW code, using BLYP, a GGA functional, with spin. DFT starts from a learned potential's guess (PET-MAD or PET-OMat) where that lies near the starting structure, and from the starting structure too where the guess goes far. A few collinear magnetic orders are tried wherever a moment survives, and the relaxation keeps the starting symmetry unless such an order lowers it. All this is at 0 K, for perfectly ordered crystals, without zero-point energy, spin–orbit coupling, a Hubbard U or long-range dispersion forces."}, "values": {"volume_Å3_per_atom": 22.65, "density_g_per_cm3": 3.79, "formation_energy_eV_per_atom": -1.805, "band_gap_eV": 4.74, "least_direct_gap_eV": 4.74, "magnetic_order": "none"}, "structure": {"cell": {"a": 8.592, "b": 6.456, "c": 11.435}, "sites": [["Cs", "4c", 0.0019, 0.25, 0.1974], ["Cs", "4c", 0.3267, 0.25, 0.9138], ["S", "4c", 0.265, 0.25, 0.5851], ["O", "4c", 0.2026, 0.25, 0.4611], ["O", "4c", 0.4399, 0.25, 0.5836], ["O", "8d", 0.2066, 0.0588, 0.6475]], "relaxed_in": "BLYP", "starting_structure": "a measured one from the Crystallography Open Database", "before_relaxation": {"space_group": "Pnma", "cell": {"a": 8.239, "b": 6.256, "c": 10.937}, "sites": [["Cs", "4c", 0.0112, 0.25, 0.2015], ["Cs", "4c", 0.323, 0.25, 0.9094], ["S", "4c", 0.2594, 0.25, 0.5827], ["O", "4c", 0.2023, 0.25, 0.4546], ["O", "4c", 0.4374, 0.25, 0.5867], ["O", "8d", 0.1961, 0.0576, 0.6446]]}}, "measured": ["Measured at an unlisted temperature: a = 8.239 Å, b = 6.256 Å and c = 10.937 Å (Weber et al., Journal of Physics: Condensed Matter 1, 8543, 1989; COD 1530987). The relaxed volume is 12.5% larger. In the measured cell, the relaxed fractional coordinates put every atom within 0.10 Å of its measured place."], "notes_on_the_results": {"notes": ["Relaxed Cs₂SO₄: space group Pnma, 28 atoms in the primitive cell, 22.65 Å³ per atom, 3.79 g/cm³", "Neighbours: Cs1 has 9 O at 3.15 to 3.52 Å. Cs2 has 10 O at 3.28 to 3.56 Å [1 more O at 3.90 Å]. S has 4 O (1 at 1.50, 2 at 1.51 and 1 at 1.52 Å). O1 has 1 S at 1.52 Å and 5 Cs at 3.15 to 3.53 Å. O2 has 1 S at 1.50 Å and 4 Cs (1 at 3.26, 1 at 3.32 and 2 at 3.52 Å). O3 has 1 S at 1.51 Å and 5 Cs at 3.21 to 3.56 Å. The shortest Cs–S distance is 3.77 Å.", "Formation energy: −1.805 eV per atom, from bcc Cs (space group Im-3m), orthorhombic S₈ (space group Fddd) and O₂ molecules.", "Magnetism: no moments survive from a start with parallel spins.", "Band gap (BLYP): 4.74 eV, direct, at Γ."]}, "run_times": {"this_calculation": ["BLYP single point, 2 runs (28 atoms): 25 s (72 k-points) and 57 s (24 k-points, spin-polarised) on 4 vCPUs (AMD EPYC).", "BLYP relaxation (28 atoms, 24 k-points, 12 steps): 47 s on 16 vCPUs (AMD EPYC).", "BLYP single point with band energies (28 atoms, 18 k-points, bands at 54 k-points): 17 s on 16 vCPUs (AMD EPYC).", "BLYP single point with band energies (28 atoms, 18 k-points, bands at 11 k-points): 20 s on 4 vCPUs (AMD EPYC).", "Together these used 24 vCPU-minutes."]}}